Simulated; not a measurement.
{"formula": "SrCu2Ga", "space_group": "R-3m", "property": "surface energy and work function", "of": {"face": "(1 0 -1 1)", "termination": "half a plane of Ga, with Cu at 1.12 Å beneath it as cut"}, "method": {"name": "r²SCAN on a slab", "program": "dft", "known_error": "In our r²SCAN tests, work functions were 0.2 eV too low on average and up to 0.7 (37 faces of 16 crystals), and five elements' mean surface energies within 21% of measurement; compounds' are untested."}, "notes": ["The surface stress is rough: in our test on one face of a metal, it went from 0.8 to 1.9 N/m with the mesh and the thickness.", "The cut leaves half of one plane on each side, and a face that ends in a whole plane can have very different values.", "The cut breaks 12.9 Cu–Ga (2.47 Å), 12.9 Sr–Ga (3.62 Å), 8.6 Sr–Cu (3.37 Å) and 4.3 Cu–Cu (2.54 Å) bonds per nm², for the two new faces together.", "The slab is bare and stoichiometric. A learned potential (PET-OMat) chose its cut and starting positions, from which r²SCAN relaxed it. A reconstruction may have been missed, and no other thickness was tried."], "caution": "Some of these results are doubtful; see the notes after them.", "values": {"surface_energy_J_per_m2": 1.16, "work_function_eV": 3.81, "tensile_surface_stress_averaged_over_directions_N_per_m": 0.2, "outer_atoms_move_out_from_slab_middle_A": {"Ga": -0.23}}, "structure": {"cell": {"a": 4.239, "c": 15.982}, "sites": [["Sr", "3a", 0, 0, 0], ["Cu", "6c", 0, 0, 0.1882], ["Ga", "3b", 0, 0, 0.5]], "relaxed_in": "r²SCAN", "starting_structure": "a measured one from the Crystallography Open Database", "slab": {"atoms": 32, "thickness_A": 14.3, "surface_cell": {"a": 4.24, "b": 10.93, "gamma": 90.0}}}, "ground_state": {"method": "r²SCAN", "program": "dft", "energy_above_hull_meV_per_atom": 0, "magnetic_order": "none"}, "notes_on_the_results": {"notes": ["The final run, on a finer mesh than the relaxation's, leaves forces of up to 0.10 eV/Å, so the moves are rough.", "Another cut of this face gives 1.18 J/m², as the mean of its two sides."]}, "run_times": {"this_property": ["The learned potential PET-OMat, first guess at the structure, which DFT may not use (4 atoms): 8 s on 4 vCPUs (Intel Xeon).", "The learned potential PET-OMat, screening and relaxations of candidate slabs, 3 runs (at most 112 atoms): from 24 s (1 face) to 95 s (13 faces) on 16 vCPUs, summing to 2.4 min.", "r²SCAN relaxation in a fixed cell, 5 runs (cell with vacuum): from 14 s (12 atoms, 81 k-points, 4 steps) to 85 s (32 atoms, 36 k-points, 5 steps) on 16 vCPUs (AMD EPYC), summing to 3.5 min.", "r²SCAN single point, 4 runs: from 15 s (4 atoms, 13×13×13 k-mesh) to 72 s (4 atoms, 3,211 k-points) on 4 vCPUs (AMD EPYC), summing to 3.1 min.", "r²SCAN single point, 6 runs: from 25 s (8 atoms, 1,352 k-points) to 55 s (32 atoms, 65 k-points, cell with vacuum) on 16 vCPUs (AMD EPYC), summing to 4.1 min.", "Together these used 2.9 vCPU-hours.", "These runs were for 5 cuts of its faces together."]}}